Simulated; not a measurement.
{"formula": "Ca3YMn4O12", "space_group": "Pm", "property": "electric field gradients and quadrupole couplings", "method": {"name": "r²SCAN+U (U = 1.7 eV on Mn)", "program": "dft", "known_error": "In our tests on 74 crystals, none a known magnet or with a U, 83 quadrupole couplings lay typically 10% from the measured ones, but small ones can be far off, and in four salts with nearly degenerate d orbitals Fe's Mössbauer splittings were mostly 1.6 to 3 times too large."}, "notes": ["The gradients are those of the magnetic state, whose order, uneven filling of the orbitals or slight distortion can give a site a gradient or an asymmetry that the structure's symmetry forbids. An NQR line leaves out the hyperfine field of that order, which would split it.", "The remaining notes are on the crystal's structure and ground state.", "r²SCAN+U can choose the wrong magnetic order, or give one to a crystal that really has none."], "caution": "Some of these results are doubtful; see the notes after them.", "values": {"sites": null}, "structure": {"cell": {"a": 5.276, "b": 7.471, "c": 5.371, "beta": 90.36}, "sites": [["Ca", "1a", 0, 0, 0], ["Ca", "1a", 0.4805, 0, 0.4981], ["Ca", "1b", 0.501, 0.5, 0.5889], ["Y", "1b", 0.9812, 0.5, 0.0982], ["Mn", "2c", 0.4899, 0.2484, 0.0427], ["Mn", "2c", 0.9927, 0.2483, 0.5466], ["O", "1a", 0.5666, 0, 0.0642], ["O", "1a", 0.9131, 0, 0.5614], ["O", "1b", 0.0677, 0.5, 0.5233], ["O", "1b", 0.4059, 0.5, 0.0256], ["O", "2c", 0.1958, 0.2169, 0.2493], ["O", "2c", 0.2854, 0.2105, 0.7513], ["O", "2c", 0.7065, 0.2967, 0.3272], ["O", "2c", 0.7869, 0.2945, 0.8378]], "relaxed_in": "r²SCAN+U (U = 1.7 eV on Mn)", "starting_structure": "a guess, made by putting other elements into another crystal's structure, and relaxing or resizing it with learned potentials"}, "ground_state": {"method": "r²SCAN+U", "program": "dft", "energy_above_hull_meV_per_atom": 2, "magnetic_order": "ferromagnetic"}, "notes_on_the_results": {"notes": ["The gradients are for atoms at rest. Vzz is the tensor's principal value of largest size, in 10²¹ V/m², and η its asymmetry. C_Q is the size of eQVzz/h, for ⁵⁵Mn, which has spin 5/2 and Q = +330 mb (Stone, IAEA, INDC(NDS)-0833, 2021). A site's number counts its element's sites in the structure's order. None is given as a value, since a gradient at Mn didn't settle.", "The gradient at Mn1 didn't settle, since its Vzz of about +0.34 changes by 0.09 on a coarser mesh of k-points.", "At Mn2, Vzz = ±0.68 and η = 1.00, so ⁵⁵Mn has C_Q = 5.46 MHz and its highest NQR line at 1.45 MHz. A coarser mesh of k-points changes it by 15%.", "By Löwdin's projections, Mn2's d orbitals hold 4.99 electrons, and dxy + dx²−y² − (dxz + dyz)/2 − dz² is −0.02, with z along the axis of Vzz. These counts move charge from anions to cations, so they compare only between sites with like neighbours, and to about 0.03 electron. A positive imbalance makes Vzz more positive, but uneven p orbitals, which aren't counted, often outweigh it.", "Vzz at other sites: Ca1 −1.94, Ca2 −2.74, Ca3 −2.33, Y −4.75 (with η = 0.81, so of unsure sign), O1 +10.5, O2 +10.4, O3 +9.66, O4 +9.39, O5 +10.4, O6 +10.5, O7 +9.80, O8 +9.81.", "At another element's site that isn't called unsure, a coarser mesh of k-points may change the gradient by up to a quarter, or by 0.04 × 10²¹ V/m² where it is small.", "The remaining notes are on the crystal's structure and ground state.", "The electrons with a U may settle in several states, and this is the lowest that a search found in this cell.", "The ground state's Fermi level lies about 0.6 eV above a gap of about 0.8 eV, with 1 electron between them for every 20 atoms.", "The crystal comes out as a metal with its U, which suits insulators: a U favours moments, and an order of charges or orbitals that would open a gap can be missed."]}, "run_times": {"this_property": ["r²SCAN+U single point with electric field gradients, 2 runs (20 atoms, spin-polarised): 2.4 min (420 k-points) and 3.2 min (864 k-points) on 16 vCPUs (AMD EPYC).", "r²SCAN+U single point (20 atoms, 400 k-points, spin-polarised): 2.5 min on 16 vCPUs (AMD EPYC).", "Together these used 2.1 vCPU-hours."]}}